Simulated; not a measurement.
{"formula": "LiAc(SO4)2", "space_group": "P-3m1", "property": "effective masses", "method": {"name": "r²SCAN without spin–orbit coupling or phonons, as the bare bands' conductivity masses, averaged over each edge's carriers at 300 K", "program": "The DFT code and BoltzTraP2 26.3.1", "known_error": "In our tests against HSE06 with spin–orbit coupling, r²SCAN's mean masses were 8% off for the electrons of 12 semiconductors and 13% off for the holes of nine, which were mostly too light."}, "notes": ["A carrier's mass is the harmonic mean over directions.", "The distance to the next band is the least at one k-point, among the states within 0.1 eV of the edge.", "Values are capped at 50 mₑ. A heavier mass is only rough, and the interpolation's noise can make it far too light.", "The remaining notes are on the crystal's structure and ground state.", "The gap in r²SCAN is typically 20 to 30% too narrow, by our tests."], "structure": {"cell": {"a": 5.154, "c": 6.995}, "sites": [["Li", "1a", 0, 0, 0], ["Ac", "1b", 0, 0, 0.5], ["S", "2d", "1/3", "2/3", 0.2621], ["O", "2d", "1/3", "2/3", 0.478], ["O", "6i", 0.1764, 0.8236, 0.1988]], "relaxed_in": "r²SCAN", "starting_structure": "a calculated one from the Alexandria database"}, "values": {"electron_mass_mₑ": 0.68, "electron_masses_by_direction_mₑ": {"in the ab plane": 0.58, "along c": 1.0}, "electron_density_of_states_mass_mₑ": 0.68, "effective_density_of_conduction_states_at_300_K_per_cm3": 1.4e+19, "conduction_bottom_at": "Γ", "distance_to_the_next_conduction_band_eV": 0.78, "hole_mass_mₑ": 2.1, "hole_masses_by_direction_mₑ": {"in the ab plane": 1.4, "along c": "over 50"}, "hole_density_of_states_mass_mₑ": 3.5, "effective_density_of_valence_states_at_300_K_per_cm3": 1.6e+20, "valence_top_at": "Γ", "distance_to_the_next_valence_band_eV": 0.06}, "ground_state": {"method": "r²SCAN", "program": "dft", "energy_above_hull_meV_per_atom": 5, "magnetic_order": "none"}, "notes_on_the_results": {"notes": ["Holes, whose edge lies at Γ: 1.44 mₑ in the ab plane and 63 along c, with a harmonic mean of 2.14. Their density-of-states mass, with all bands and valleys, is 3.51 mₑ. At the edge's own wavevector, the next band lies 0.11 eV lower. Among the states within 0.1 eV of the edge, that vertical distance falls to about 0.06 eV."]}, "run_times": {"this_property": ["r²SCAN single point with band energies, 3 runs (12 atoms, 72 k-points): from 8 s (bands at 50 k-points) to 10 s (bands at 71 k-points) on 4 vCPUs, summing to 27 s.", "r²SCAN single point with band energies, 2 runs (12 atoms, 72 k-points, bands at 320 k-points): 11 to 22 s each on 16 vCPUs (Intel Xeon).", "BoltzTraP2, band interpolation and Boltzmann transport (12 atoms, 3 bands, 173 irreducible k-points): 6 s on 4 vCPUs (AMD EPYC).", "Together these used 11 vCPU-minutes."]}}